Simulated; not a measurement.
{"formula": "ZrCoCuSi2", "space_group": "I-4m2", "property": "magnetic ground state among collinear orders", "method": {"name": "r²SCAN", "program": "dft", "known_error": "On metals of V to Ni other than oxides and halides in our tests, it told rightly whether a magnet has a net moment or is an antiferromagnet in 82 of 96, made strong magnets' net moments 14% too large on average, and gave moments to 13 of 22 that have no magnetic order. Its competing phases and elements may have used any of our builds. Put on one zero, their energies agreed within 0.13 meV per atom in nine of ten, but about one magnetic run in fifty ended in another state."}, "notes": ["The moments are spins alone, and a site's is that within a sphere whose radius is about 0.4 of its atom's shortest bond.", "r²SCAN puts the magnetic metals Cr, Fe and Co too low in energy beside many of their compounds, so one that has been made can seem unstable, most of all where that element is among its competing phases.", "Plain r²SCAN's moments in the antiferromagnetic metals that we tested were about right where the measured ones are large, but 1 to 2 μB too high where those are about 2 μB or less. Plain r²SCAN also gives moments, small or large, to many metals that have no magnetic order."], "caution": "Some of these results are doubtful; see the notes after them.", "structure": {"cell": {"a": 3.716, "c": 10.011}, "sites": [["Zr", "2a", 0, 0, 0], ["Co", "2c", 0, 0.5, 0.25], ["Cu", "2d", 0, 0.5, 0.75], ["Si", "4e", 0, 0, 0.3842]], "relaxed_in": "r²SCAN", "starting_structure": "a calculated one from the Alexandria database"}, "values": {"magnetic_order": "antiferromagnetic", "kind_of_order_is_decided_in_this_method": true, "net_moment_μB_per_formula_unit": 0.0, "site_moments_μB": {"Co": [1.02, -1.02], "Cu": [0.08, -0.08]}, "list_of_orders": [{"order": "the ground state's order (spins opposed in none of the Co–Co pairs at 3.72 Å and all at 5.65 Å)", "energy_meV_per_magnetic_atom": -44}, {"order": "spins opposed in all of the Co–Co pairs at 3.72 Å and half at 5.65 Å", "energy_meV_per_magnetic_atom": -2.2}, {"order": "parallel spins", "energy_meV_per_magnetic_atom": 0}, {"order": "spins opposed in half of the Co–Co pairs at 3.72 Å and half at 5.65 Å (0.7 μB on Co)", "energy_meV_per_magnetic_atom": 51}]}, "ground_state": {"method": "r²SCAN", "program": "dft", "energy_above_hull_meV_per_atom": 21}, "notes_on_the_results": {"notes": ["By their coarse meshes of k-points, the list's energies can be several meV off.", "Spins are parallel out to 5.25 Å, and opposed in all of the Co–Co pairs at 5.65 Å and in none at 7.43 Å. The spins form alternating (001) layers, 5.0 Å apart.", "This is the lowest state found from five collinear starts. The list's distances and energies, per Co, are from rougher runs with fewer k-points, on the structure relaxed from parallel spins. With the full k-points, and relaxed only where that promised a gain, this state lies 44 meV per Co below parallel spins. Relaxing this order promised next to no gain, so its structure is the one to which the parallel start relaxed. The list leaves out the state without moments, which lies at +61."]}}